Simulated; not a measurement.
{"series": "Core levels after adsorption of HF on hydroxylated HfO₂", "what_changes": "its form and face", "about": "These values are gathered from the members' own records, and the series may have further members that aren't given here. A pair of members is compared in the methods that have both. The methods disagree on it if two put it in opposite orders, each by more than any stated margin, and it's otherwise too close to tell if one is within that margin. Signs are counted likewise. A percentage is null where the mean size is within the margin. Agreement between methods doesn't show that they're right.", "quantities": [{"quantity": "F 1s binding energy from the clean face's vacuum level, in eV", "methods_and_checks": ["Plane-wave PAW DFT in VASP 6.6.1, as the difference of total energies with and without a core hole, corrected on a surface for the hole's periodic images. Each functional takes the same structure, which r²SCAN+rVV10 in our DFT code relaxed, mostly from a learned potential's proposal. Each element's binding energies are tied to one measured line, so the functionals' agreement on their size shows little, and it's their changes between members that test them. The runs have a frozen core, and on our test molecules r²SCAN's 2p shifts of Al, Si, P and S were on average 6 to 7% larger than all-electron PySCF's, by up to 0.6 eV, and some metals' were off by as large a share or more. A small shift whose initial- and final-state parts nearly cancel can be off by a larger one. A member with unlike atoms of an element gives the sort that its note names. Unless the quantity names an element, that atom can be of another element from one member to the next, as the one that binds comes first. Outside metals each face has its own zero, its vacuum level, so a change of binding energy between faces includes that of their potentials, and spectra wouldn't show it as it stands. Members can differ in their site and coverage, and their own records have the known errors."], "members": [{"member": "hydroxylated monoclinic HfO₂(-111), with 2.3 terminal OH and 2.3 bridging OH per nm²", "note": "1s of F in HF, bonded to H, and to Hf of the surface; its sort is unchecked against measurements", "r²SCAN": 691.72, "HSE06": 691.68, "PBEsol": 691.6}, {"member": "hydroxylated monoclinic HfO₂(001), with 7.6 bridging OH per nm²", "note": "1s of F in HF, bonded to H, and to Hf of the surface; its sort is unchecked against measurements", "r²SCAN": 691.32, "HSE06": 691.29, "PBEsol": 691.19}, {"member": "amorphous HfO₂ with 6.7 OH per nm²", "note": "1s of F in HF, bonded to H; its own record has a doubt; its sort is unchecked against measurements", "r²SCAN": 689.26, "HSE06": 689.19, "PBEsol": 689.28}], "agreement": {"margin": 0.1, "all methods": {"on_each_member's_sign": {"agree": 3, "disagree": 0}, "on_each_pair's_order": {"agree": 3, "disagree": 0}}, "HSE06 against r²SCAN": {"on_each_member's_sign": {"agree": 3, "disagree": 0}, "on_each_pair's_order": {"agree": 3, "disagree": 0}, "mean_difference": -0.0467, "mean_absolute_difference_as_percent_of_the_mean_size": 0.0, "mean_absolute_difference_in_changes_between_members_as_percent_of_their_mean_size": 1.6}, "PBEsol against r²SCAN": {"on_each_member's_sign": {"agree": 3, "disagree": 0}, "on_each_pair's_order": {"agree": 3, "disagree": 0}, "mean_difference": -0.0767, "mean_absolute_difference_as_percent_of_the_mean_size": 0.0, "mean_absolute_difference_in_changes_between_members_as_percent_of_their_mean_size": 6.1}}}, {"quantity": "shift from free HF's F bonded to H, in eV", "methods_and_checks": ["Plane-wave PAW DFT in VASP 6.6.1, as the difference of total energies with and without a core hole, corrected on a surface for the hole's periodic images. Each functional takes the same structure, which r²SCAN+rVV10 in our DFT code relaxed, mostly from a learned potential's proposal. Each element's binding energies are tied to one measured line, so the functionals' agreement on their size shows little, and it's their changes between members that test them. The runs have a frozen core, and on our test molecules r²SCAN's 2p shifts of Al, Si, P and S were on average 6 to 7% larger than all-electron PySCF's, by up to 0.6 eV, and some metals' were off by as large a share or more. A small shift whose initial- and final-state parts nearly cancel can be off by a larger one. A member with unlike atoms of an element gives the sort that its note names. Unless the quantity names an element, that atom can be of another element from one member to the next, as the one that binds comes first. Outside metals each face has its own zero, its vacuum level, so a change of binding energy between faces includes that of their potentials, and spectra wouldn't show it as it stands. Members can differ in their site and coverage, and their own records have the known errors."], "members": [{"member": "hydroxylated monoclinic HfO₂(-111), with 2.3 terminal OH and 2.3 bridging OH per nm²", "note": "1s of F in HF, bonded to H, and to Hf of the surface; counted from free HF's F bonded to H; its sort is unchecked against measurements", "r²SCAN": -2.59, "HSE06": -2.63, "PBEsol": -2.71}, {"member": "hydroxylated monoclinic HfO₂(001), with 7.6 bridging OH per nm²", "note": "1s of F in HF, bonded to H, and to Hf of the surface; counted from free HF's F bonded to H; its sort is unchecked against measurements", "r²SCAN": -2.99, "HSE06": -3.02, "PBEsol": -3.12}, {"member": "amorphous HfO₂ with 6.7 OH per nm²", "note": "1s of F in HF, bonded to H; counted from free HF's F bonded to H; its own record has a doubt; its sort is unchecked against measurements", "r²SCAN": -5.05, "HSE06": -5.12, "PBEsol": -5.03}], "agreement": {"margin": 0.1, "all methods": {"on_each_member's_sign": {"agree": 3, "disagree": 0}, "on_each_pair's_order": {"agree": 3, "disagree": 0}}, "HSE06 against r²SCAN": {"on_each_member's_sign": {"agree": 3, "disagree": 0}, "on_each_pair's_order": {"agree": 3, "disagree": 0}, "mean_difference": -0.0467, "mean_absolute_difference_as_percent_of_the_mean_size": 1.3, "mean_absolute_difference_in_changes_between_members_as_percent_of_their_mean_size": 1.6}, "PBEsol against r²SCAN": {"on_each_member's_sign": {"agree": 3, "disagree": 0}, "on_each_pair's_order": {"agree": 3, "disagree": 0}, "mean_difference": -0.0767, "mean_absolute_difference_as_percent_of_the_mean_size": 2.5, "mean_absolute_difference_in_changes_between_members_as_percent_of_their_mean_size": 6.1}}}, {"quantity": "shift from the substrate's own line, of a surface atom that the species has changed, in eV", "methods_and_checks": ["Plane-wave PAW DFT in VASP 6.6.1, as the difference of total energies with and without a core hole, corrected on a surface for the hole's periodic images. Each functional takes the same structure, which r²SCAN+rVV10 in our DFT code relaxed, mostly from a learned potential's proposal. Each element's binding energies are tied to one measured line, so the functionals' agreement on their size shows little, and it's their changes between members that test them. The runs have a frozen core, and on our test molecules r²SCAN's 2p shifts of Al, Si, P and S were on average 6 to 7% larger than all-electron PySCF's, by up to 0.6 eV, and some metals' were off by as large a share or more. A small shift whose initial- and final-state parts nearly cancel can be off by a larger one. A member with unlike atoms of an element gives the sort that its note names. Unless the quantity names an element, that atom can be of another element from one member to the next, as the one that binds comes first. Outside metals each face has its own zero, its vacuum level, so a change of binding energy between faces includes that of their potentials, and spectra wouldn't show it as it stands. Members can differ in their site and coverage, and their own records have the known errors."], "members": [{"member": "hydroxylated monoclinic HfO₂(-111), with 2.3 terminal OH and 2.3 bridging OH per nm²", "note": "4f7/2 of surface Hf bonded to 6 O, and to F of the species; its sort is unchecked against measurements", "r²SCAN": 0.3, "HSE06": 0.32, "PBEsol": 0.29}, {"member": "hydroxylated monoclinic HfO₂(001), with 7.6 bridging OH per nm²", "note": "4f7/2 of surface Hf bonded to 6 O, and to F of the species; its sort is unchecked against measurements", "r²SCAN": 0.22, "HSE06": 0.24, "PBEsol": 0.22}, {"member": "amorphous HfO₂ with 6.7 OH per nm²", "note": "1s of surface O bonded to 2 H and Hf; its own record has a doubt; its sort is unchecked against measurements", "r²SCAN": 1.69, "HSE06": 1.66, "PBEsol": 1.52}], "agreement": {"margin": 0.1, "all methods": {"on_each_member's_sign": {"agree": 3, "disagree": 0}, "on_each_pair's_order": {"agree": 2, "disagree": 0, "too_close_to_tell": 1}}, "HSE06 against r²SCAN": {"on_each_member's_sign": {"agree": 3, "disagree": 0}, "on_each_pair's_order": {"agree": 2, "disagree": 0, "too_close_to_tell": 1}, "mean_difference": 0.00333, "mean_absolute_difference_as_percent_of_the_mean_size": 3.2, "mean_absolute_difference_in_changes_between_members_as_percent_of_their_mean_size": 3.4}, "PBEsol against r²SCAN": {"on_each_member's_sign": {"agree": 3, "disagree": 0}, "on_each_pair's_order": {"agree": 2, "disagree": 0, "too_close_to_tell": 1}, "mean_difference": -0.06, "mean_absolute_difference_as_percent_of_the_mean_size": 8.1, "mean_absolute_difference_in_changes_between_members_as_percent_of_their_mean_size": 11.6}}}]}